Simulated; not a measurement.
{"formula": "TiRhGa", "space_group": "P6_3/mmc", "property": "a calculation that gave no result", "of": {"calculation": "magnetocrystalline anisotropy", "settings": {"functional": "r2SCAN", "self-consistent": false}}, "method": {"name": "magnetocrystalline anisotropy, for the crystal as relaxed in r²SCAN", "program": "dft"}, "caution": "The crystal's structure or ground state is in some doubt; see the notes after the results.", "structure": {"cell": {"a": 4.371, "c": 5.271}, "sites": [["Ti", "2a", 0, 0, 0], ["Rh", "2c", "1/3", "2/3", 0.25], ["Ga", "2d", "1/3", "2/3", 0.75]], "relaxed_in": "r²SCAN", "starting_structure": "a calculated one from the Open Quantum Materials Database"}, "ground_state": {"method": "r²SCAN", "program": "dft", "energy_above_hull_meV_per_atom": 19, "magnetic_order": "antiferromagnetic"}, "notes_on_the_results": {"notes": ["The anisotropy is not settled, since the spins' response to spin–orbit coupling could not be solved.", "The remaining notes are on the crystal's structure and ground state.", "Another structure of this formula, one built by analogy with a form of HfRhGa, in space group P-62m, lies 16 meV per atom below the crystal.", "Only some starts reach its moments, and DFT often gives such a metal moments that the real one lacks, so this one's may not be real.", "In its magnetic order, a distortion shifts atoms by up to 0.02 Å, which is averaged out in the structure that is given."]}, "run_times": {"this_calculation": ["r²SCAN single point with force-theorem magnetic anisotropy, stopped by an error (12 atoms, 324 k-points, spin-polarised): 1.9 min on 16 vCPUs (Intel Xeon)."]}}